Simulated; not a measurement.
{"formula": "Ti8Co2PdSb4", "space_group": "I-42m", "property": "Bader charges", "method": {"name": "r²SCAN, with Bader's analysis of the density", "program": "our DFT code", "known_error": "In our tests on over 100 crystals, our DFT code's and VASP's mean charges of an element differed by 0.01 e in the median, and by about 0.3 e at most, in perchlorates, where our DFT code's match a calculation with all the electrons."}, "notes": ["A Bader charge is not an oxidation state: in a salt it's usually smaller, and in an alloy it also counts how the atoms share the space.", "Our own script averages the atoms' charges, and gives any maximum of the density on a bond between two like atoms of a non-metal or metalloid to those atoms.", "Electrons between the atoms, as in an electride, count as an atom's unless the density has a maximum there.", "The values leave out spin–orbit coupling.", "The remaining notes are on the crystal's structure and ground state.", "r²SCAN puts the magnetic metals Cr, Fe and Co too low in energy beside many of their compounds, so one that has been made can seem unstable, most of all where that element is among its competing phases."], "caution": "The crystal's structure or ground state is in some doubt; see the notes after the results.", "values": {"mean_charges_e": {"Ti": 1.14, "Co": -1.79, "Pd": -0.61, "Sb": -1.24}, "mean_basin_volumes_Å3": {"Ti": 11.8, "Co": 17.6, "Pd": 21.3, "Sb": 28.4}}, "structure": {"cell": {"a": 10.351, "c": 4.93}, "sites": [["Ti", "16j", 0.0774, 0.301, 0.2453], ["Co", "4c", 0, 0.5, 0], ["Pd", "2a", 0, 0, 0], ["Sb", "8i", 0.1519, 0.1519, 0.7202]], "relaxed_in": "r²SCAN", "starting_structure": "a calculated one, made by putting other elements into a structure from the Materials Project or the Crystallography Open Database and relaxing it with the learned potential PET-OMat"}, "ground_state": {"method": "r²SCAN", "program": "our DFT code", "energy_above_hull_meV_per_atom": 55, "magnetic_order": "antiferromagnetic"}, "notes_on_the_results": {"notes": ["The remaining notes are on the crystal's structure and ground state.", "DFT often gives a metal weak moments that the real one lacks, so this one's may not be real."]}, "run_times": {"this_property": ["Our DFT code, r²SCAN single point with Bader charges (30 atoms, 160 k-points, spin-polarised): 2.8 min on 16 vCPUs (Intel Xeon)."]}}